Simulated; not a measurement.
{"formula": "BaMg2In4Ga", "space_group": "R-3m", "property": "optical response and colour of a metal", "method": {"name": "r²SCAN", "program": "dft", "known_error": "In our tests on 21 metals, its reflectance near 633 nm missed the measured one by 4 percentage points in the median, but by 19 to 28 in copper, TiN and AuAl₂, and in an earlier test by 38 in VN."}, "notes": ["The spectrum is that of independent particles, without local fields or spin–orbit coupling. The free electrons' damping isn't calculated, but taken as 0.1 eV. The transitions between bands are smeared by 0.1 eV, and their lifetimes, which would smooth peaks and dips, are left out.", "A reflectance is a flat surface's at normal incidence, and the colour is that of its mirror reflection in daylight. They and ε are means over polarisations. The film is free-standing and has that mean ε, and the sunlight is AM1.5G. The sphere is far smaller than the wavelength, and a value for a range is a mean over photon energy.", "The lowest plasmon is taken as the first energy at which ε₁ rises through zero with an ε₂ under 2, or under 5 if that zero is sharp. The strongest peak of energy loss can lie far higher. Over 8 eV ε₁ often grazes zero, so the plasmon can be many eV wide, and another zero could have counted. Its energy hasn't been tested against measurement."], "values": {"unscreened_plasma_energy_of_free_electrons_eV": 5.32, "least_unscreened_plasma_energy_over_polarisations_eV": 2.76, "polarisation_of_plasmon_and_onset": "across c", "lowest_plasmon_eV": 10.63, "interband_onset_eV": null, "reflectance_percent": {"450 nm": 74, "550 nm": 76, "633 nm": 76, "650 nm": 76}, "permittivity_at_633_nm": {"ε1": -17, "ε2": 25}, "interband_ε2": {"0.5 eV": 115, "0.75 eV": 80, "1 eV": 39, "1.25 eV": 32, "1.5 eV": 32, "2 eV": 24, "3 eV": 11, "5 eV": 2.2}, "plasmonic_quality_−ε1/ε2_at_633_nm": 0.67, "colour_CIELAB": {"L*": 90, "a*": -1, "b*": 1, "C*": 2}, "sunlight_absorbed_by_an_opaque_piece_percent": 25, "daylight_through_a_10_nm_film_percent": 17, "width_of_hyperbolic_range_eV": 0.0, "absorption_of_a_small_sphere_in_water_um2_per_um3": {"400 to 700 nm": 9.9, "700 to 1350 nm": 2.3}, "mean_interband_ε2_from_800_to_2500_nm": 56}, "structure": {"cell": {"a": 5.091, "c": 29.379}, "sites": [["Ba", "3a", 0, 0, 0], ["Mg", "6c", 0, 0, 0.2353], ["In", "6c", 0, 0, 0.1301], ["In", "6c", 0, 0, 0.4053], ["Ga", "3b", 0, 0, 0.5]], "relaxed_in": "r²SCAN", "starting_structure": "a calculated one from the Alexandria database"}, "ground_state": {"method": "r²SCAN", "program": "dft", "energy_above_hull_meV_per_atom": 144, "magnetic_order": "none"}, "notes_on_the_results": {"notes": ["The free electrons' plasma energy is 5.32 eV (6.2 across c and 2.8 along c). The plasmon is given for light polarised across c, where the crystal conducts best. With the transitions between bands, the lowest plasmon lies at 10.63 eV, where that polarisation's ε₁ rises through zero and ε₂, with the free electrons' part, is 0.18.", "Up to 8 eV, the mean ε₂ of the transitions between bands has a local peak of 116 at 0.5 eV. For light polarised across c, the ε₂ of the transitions between bands is already over 1 at 0.3 eV, the lowest energy that is looked at, so no onset is given. A clear window, in which it stays under 1 just above the plasmon, is looked for only where the plasmon lies under 5 eV.", "At 633 nm, by axis, ε is −26 + 17i across c and 1.3 + 42i along c. Depending on the polarisation, it reflects 82% across c and 64% along c, a contrast of 18 points.", "The absorption of a small sphere of it in water has no strong, clear peak between 0.5 and 5 eV, but rises to 184 μm² per μm³ by 5 eV. The sphere's plasmon needs ε₁ near −3.5 and a small ε₂.", "From 0.43 eV to 2.08 eV, ε₁ is negative for one polarisation and positive for another. But to count as hyperbolic it has to be larger in size than ε₂ in both, and no such range is 0.05 eV wide. Within that stretch it comes nearest at 1.04 eV, where ε is −61 + 46i across c and 22 + 24i along c."]}, "run_times": {"this_property": ["r²SCAN single point with independent-particle optics (8 atoms, 338 k-points, 169-point k-mesh for the optics, 114 bands, k·p interpolation between the k-points): 87 s on 4 vCPUs (Intel Xeon)."]}}